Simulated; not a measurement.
{"formula": "KCaYBr6", "space_group": "P-31c", "property": "effective masses", "method": {"name": "r²SCAN+rVV10 without spin–orbit coupling or phonons, as the bare bands' conductivity masses, averaged over each edge's carriers at 300 K", "program": "The DFT code and BoltzTraP2 26.3.1"}, "notes": ["A carrier's mass is the harmonic mean over directions.", "The distance to the next band is the least at one k-point, among the states within 0.1 eV of the edge.", "Coordinates of k are in the reciprocal axes of the conventional cell.", "The remaining notes are on the crystal's structure and ground state.", "The gap of a halide in r²SCAN+rVV10 is typically 25 to 35% too narrow, by our tests."], "caution": "Some of these results are doubtful; see the notes after them.", "values": {"electron_mass_mₑ": 5.0, "electron_masses_by_direction_mₑ": {"in the ab plane": 3.8, "along c": 15}, "electron_density_of_states_mass_mₑ": 8.6, "effective_density_of_conduction_states_at_300_K_per_cm3": 6.3e+20, "conduction_bottom_at": "M", "distance_to_the_next_conduction_band_eV": 0.0, "hole_mass_mₑ": 3.4, "hole_masses_by_direction_mₑ": {"in the ab plane": 15, "along c": 1.3}, "hole_density_of_states_mass_mₑ": 8.5, "effective_density_of_valence_states_at_300_K_per_cm3": 6.2e+20, "valence_top_at": "near k = (0.2, 0, 0)", "distance_to_the_next_valence_band_eV": 0.0}, "structure": {"cell": {"a": 7.343, "c": 13.615}, "sites": [["K", "2b", 0, 0, 0], ["Ca", "2c", "1/3", "2/3", 0.25], ["Y", "2d", "2/3", "1/3", 0.25], ["Br", "12i", 0.0088, 0.3718, 0.6312]], "relaxed_in": "r²SCAN+rVV10", "starting_structure": "a calculated one from the Alexandria database"}, "ground_state": {"method": "r²SCAN+rVV10", "program": "dft", "energy_above_hull_meV_per_atom": 10, "magnetic_order": "none"}, "notes_on_the_results": {"notes": ["With spin–orbit coupling the valence top is at Γ, so the holes' masses may differ from these."], "on_the_method": {"known_error": "We have no test on bands as narrow as its electrons' and holes', whose masses depend strongly on the functional, and whose real carriers often hop as small polarons."}}, "run_times": {"this_property": ["r²SCAN+rVV10 single point with band energies, 6 runs (18 atoms, 18 k-points): from 5 s (bands at 12 k-points) to 42 s (bands at 320 k-points) on 16 vCPUs, summing to 2.1 min.", "r²SCAN+rVV10 single point with band energies (18 atoms, 18 k-points, bands at 1 k-point): 17 s on 4 vCPUs (Intel Xeon).", "BoltzTraP2, band interpolation and Boltzmann transport (18 atoms, 16 bands, 360 irreducible k-points): 15 s on 4 vCPUs (AMD EPYC).", "Together these used 37 vCPU-minutes."]}}